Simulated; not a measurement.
{"series": "Ions by the loss of H from NH₃₋ₙBrₙ, in the gas", "what_changes": "the number of H ligands that Br replaces, n", "about": "These values are gathered from the members' own records, and the series may have further members that aren't given here. A pair of members is compared in the methods that have both. The methods disagree on it if two put it in opposite orders, each by more than any stated margin, and it's otherwise too close to tell if one is within that margin. Signs are counted likewise. A percentage is null where the mean size is within the margin. Agreement between methods doesn't show that they're right.", "quantities": [{"quantity": "the threshold at 0 K of dissociative attachment, with the electron on what is lost, in eV", "methods_and_checks": ["A threshold is the least energy that an electron has to bring for the parts at rest, with no barrier or resonance calculated, and a negative one means that the step gives out energy. Single points in PySCF, in a triple-zeta basis with diffuse functions (quadruple zeta for CCSD(T)), on ωB97X-D3(BJ) structures, with a shared spin–orbit shift and, unless the value is vertical, zero-point energy. A member may never have been made. Each ion has the lowest form that any start reached. Other isomers weren't searched for, and may lie lower. Thresholds of attachment aren't checked against measurements."], "members": [{"member": "e⁻ + NH3 → NH2 + H⁻", "ωB97M-V": 3.78, "PBE0-D3(BJ)": 3.83, "r²SCAN-D4": 3.68, "B2GP-PLYP-D3(BJ)": 3.94, "CCSD(T)": 3.81}, {"member": "e⁻ + NH2Br → NHBr + H⁻", "ωB97M-V": 3.21, "PBE0-D3(BJ)": 3.22, "r²SCAN-D4": 3.04, "B2GP-PLYP-D3(BJ)": 3.38, "CCSD(T)": 3.23}, {"member": "e⁻ + NHBr2 → NBr2 + H⁻", "ωB97M-V": 2.77, "PBE0-D3(BJ)": 2.73, "r²SCAN-D4": 2.52, "B2GP-PLYP-D3(BJ)": 2.92, "CCSD(T)": 2.78}], "agreement": {"margin": 0.05, "all methods": {"on_each_member's_sign": {"agree": 3, "disagree": 0}, "on_each_pair's_order": {"agree": 3, "disagree": 0}}, "PBE0-D3(BJ) against ωB97M-V": {"on_each_member's_sign": {"agree": 3, "disagree": 0}, "on_each_pair's_order": {"agree": 3, "disagree": 0}, "mean_difference": 0.00667, "mean_absolute_difference_as_percent_of_the_mean_size": 1.0, "mean_absolute_difference_in_changes_between_members_as_percent_of_their_mean_size": 8.9}, "r²SCAN-D4 against ωB97M-V": {"on_each_member's_sign": {"agree": 3, "disagree": 0}, "on_each_pair's_order": {"agree": 3, "disagree": 0}, "mean_difference": -0.173, "mean_absolute_difference_as_percent_of_the_mean_size": 5.3, "mean_absolute_difference_in_changes_between_members_as_percent_of_their_mean_size": 14.9}, "B2GP-PLYP-D3(BJ) against ωB97M-V": {"on_each_member's_sign": {"agree": 3, "disagree": 0}, "on_each_pair's_order": {"agree": 3, "disagree": 0}, "mean_difference": 0.16, "mean_absolute_difference_as_percent_of_the_mean_size": 4.9, "mean_absolute_difference_in_changes_between_members_as_percent_of_their_mean_size": 2.0}, "CCSD(T) against ωB97M-V": {"on_each_member's_sign": {"agree": 3, "disagree": 0}, "on_each_pair's_order": {"agree": 3, "disagree": 0}, "mean_difference": 0.02, "mean_absolute_difference_as_percent_of_the_mean_size": 0.6, "mean_absolute_difference_in_changes_between_members_as_percent_of_their_mean_size": 2.0}}}, {"quantity": "the threshold at 0 K of dissociative ionisation, in eV", "methods_and_checks": ["A threshold is the least energy that an electron has to bring for the parts at rest, with no barrier or resonance calculated, and a negative one means that the step gives out energy. Single points in PySCF, in a triple-zeta basis with diffuse functions (quadruple zeta for CCSD(T)), on ωB97X-D3(BJ) structures, with a shared spin–orbit shift and, unless the value is vertical, zero-point energy. A member may never have been made. Each ion has the lowest form that any start reached. Other isomers weren't searched for, and may lie lower. The check that follows covers only the members that are marked as within it. On 16 measured thresholds of dissociative ionisation (of halomethanes, three hydrides and three carbonyls), ωB97M-V is off by a mean of 0.25 eV (2.1%), which passes the limit of 3% that was set beforehand, as do its trends."], "members": [{"member": "e⁻ + NH3 → NH2⁺ + H + 2 e⁻", "note": "It's within the check.", "ωB97M-V": 15.65, "PBE0-D3(BJ)": 15.51, "r²SCAN-D4": 15.44, "B2GP-PLYP-D3(BJ)": 15.53, "CCSD(T)": 15.66}, {"member": "e⁻ + NH2Br → NHBr⁺ + H + 2 e⁻", "note": "The singlet of NHBr⁺ lies too close to its triplet to be sure of its spin.", "ωB97M-V": 14.12, "PBE0-D3(BJ)": 13.91, "r²SCAN-D4": 13.81, "B2GP-PLYP-D3(BJ)": 14.02, "CCSD(T)": 14.16}, {"member": "e⁻ + NHBr2 → NBr2⁺ + H + 2 e⁻", "ωB97M-V": 13.12, "PBE0-D3(BJ)": 12.94, "r²SCAN-D4": 12.76, "B2GP-PLYP-D3(BJ)": 12.9, "CCSD(T)": 13.02}], "agreement": {"margin": 0.05, "all methods": {"on_each_member's_sign": {"agree": 3, "disagree": 0}, "on_each_pair's_order": {"agree": 3, "disagree": 0}}, "PBE0-D3(BJ) against ωB97M-V": {"on_each_member's_sign": {"agree": 3, "disagree": 0}, "on_each_pair's_order": {"agree": 3, "disagree": 0}, "mean_difference": -0.177, "mean_absolute_difference_as_percent_of_the_mean_size": 1.2, "mean_absolute_difference_in_changes_between_members_as_percent_of_their_mean_size": 2.8}, "r²SCAN-D4 against ωB97M-V": {"on_each_member's_sign": {"agree": 3, "disagree": 0}, "on_each_pair's_order": {"agree": 3, "disagree": 0}, "mean_difference": -0.293, "mean_absolute_difference_as_percent_of_the_mean_size": 2.1, "mean_absolute_difference_in_changes_between_members_as_percent_of_their_mean_size": 5.9}, "B2GP-PLYP-D3(BJ) against ωB97M-V": {"on_each_member's_sign": {"agree": 3, "disagree": 0}, "on_each_pair's_order": {"agree": 3, "disagree": 0}, "mean_difference": -0.147, "mean_absolute_difference_as_percent_of_the_mean_size": 1.0, "mean_absolute_difference_in_changes_between_members_as_percent_of_their_mean_size": 4.7}, "CCSD(T) against ωB97M-V": {"on_each_member's_sign": {"agree": 3, "disagree": 0}, "on_each_pair's_order": {"agree": 3, "disagree": 0}, "mean_difference": -0.0167, "mean_absolute_difference_as_percent_of_the_mean_size": 0.3, "mean_absolute_difference_in_changes_between_members_as_percent_of_their_mean_size": 5.5}}}, {"quantity": "the threshold at 0 K of dissociative attachment, with the electron on what remains, in eV", "methods_and_checks": ["A threshold is the least energy that an electron has to bring for the parts at rest, with no barrier or resonance calculated, and a negative one means that the step gives out energy. Single points in PySCF, in a triple-zeta basis with diffuse functions (quadruple zeta for CCSD(T)), on ωB97X-D3(BJ) structures, with a shared spin–orbit shift and, unless the value is vertical, zero-point energy. A member may never have been made. Each ion has the lowest form that any start reached. Other isomers weren't searched for, and may lie lower. Thresholds of attachment aren't checked against measurements."], "members": [{"member": "e⁻ + NH3 → NH2⁻ + H", "ωB97M-V": 3.87, "PBE0-D3(BJ)": 3.87, "r²SCAN-D4": 3.83, "B2GP-PLYP-D3(BJ)": 3.81, "CCSD(T)": 3.81}, {"member": "e⁻ + NH2Br → NHBr⁻ (as loosely held pieces) + H", "note": "NHBr⁻ has 1 stretched or broken N–Br bond (3.49 Å). Without the long bond, its pieces are NH (Hirshfeld charge -0.15) and Br (Hirshfeld charge -0.85). So this value isn't comparable with an intact ion's.", "ωB97M-V": 2.36, "PBE0-D3(BJ)": 2.29, "r²SCAN-D4": 2.21, "B2GP-PLYP-D3(BJ)": 2.24, "CCSD(T)": 2.32}, {"member": "e⁻ + NHBr2 → NBr2⁻ (as loosely held pieces) + H", "note": "NBr2⁻ has 1 stretched or broken N–Br bond (4.89 Å). Without the long bond, its pieces are NBr (Hirshfeld charge -0.16) and Br (Hirshfeld charge -0.83). So this value isn't comparable with an intact ion's.", "ωB97M-V": 1.22, "PBE0-D3(BJ)": 1.05, "r²SCAN-D4": 0.86, "B2GP-PLYP-D3(BJ)": 1.12, "CCSD(T)": 1.2}], "agreement": {"margin": 0.05, "all methods": {"on_each_member's_sign": {"agree": 3, "disagree": 0}, "on_each_pair's_order": {"agree": 3, "disagree": 0}}, "PBE0-D3(BJ) against ωB97M-V": {"on_each_member's_sign": {"agree": 3, "disagree": 0}, "on_each_pair's_order": {"agree": 3, "disagree": 0}, "mean_difference": -0.08, "mean_absolute_difference_as_percent_of_the_mean_size": 3.2, "mean_absolute_difference_in_changes_between_members_as_percent_of_their_mean_size": 6.4}, "r²SCAN-D4 against ωB97M-V": {"on_each_member's_sign": {"agree": 3, "disagree": 0}, "on_each_pair's_order": {"agree": 3, "disagree": 0}, "mean_difference": -0.183, "mean_absolute_difference_as_percent_of_the_mean_size": 7.4, "mean_absolute_difference_in_changes_between_members_as_percent_of_their_mean_size": 12.1}, "B2GP-PLYP-D3(BJ) against ωB97M-V": {"on_each_member's_sign": {"agree": 3, "disagree": 0}, "on_each_pair's_order": {"agree": 3, "disagree": 0}, "mean_difference": -0.0933, "mean_absolute_difference_as_percent_of_the_mean_size": 3.8, "mean_absolute_difference_in_changes_between_members_as_percent_of_their_mean_size": 2.3}, "CCSD(T) against ωB97M-V": {"on_each_member's_sign": {"agree": 3, "disagree": 0}, "on_each_pair's_order": {"agree": 3, "disagree": 0}, "mean_difference": -0.04, "mean_absolute_difference_as_percent_of_the_mean_size": 1.6, "mean_absolute_difference_in_changes_between_members_as_percent_of_their_mean_size": 1.5}}}]}